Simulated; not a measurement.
{"formula": "Sr2Ir4Sn3Bi", "space_group": "P-4m2", "property": "relaxed structure and formation energy", "method": {"name": "r²SCAN", "program": "dft", "known_error": "On alloys and other crystals with few anions or none in our tests, it missed measured formation enthalpies by 0.05 eV per atom and volumes by 1.5% on average. Its competing phases and elements may have used any of our builds. Put on one zero, their energies agreed within 0.13 meV per atom in nine of ten, but about one magnetic run in fifty ended in another state."}, "notes": ["A learned potential took the relaxation's first steps, and DFT finished it. No distortion of lower symmetry was looked for, except any that an order of spins or orbitals brings, so the crystal may be unstable against one.", "The values with spin–orbit coupling rest on a further run, with no atom moved. All the others leave it out. In our tests on four compounds of Pb, formation energies lay 0.12 eV per atom below measured enthalpies on average without the coupling, and 0.03 below with it.", "The hull is built from a list of measured and predicted phases of these elements, in the same method. Most of those were relaxed by a learned potential and then loosely by DFT, which in a few left the potential's cell as it was.", "In our tests the cohesive energies of 22 transition metals missed by 0.4 eV per atom on average, and a compound carries its elements' errors in proportion.", "Without spin–orbit coupling, which lowers free atoms of Tl, Pb, Bi and Po, the cohesive energy is too high.", "The states at the Fermi level are averaged over about 0.1 eV.", "A label such as Ir1 counts that element's sites, in the structure's order.", "The formation energy is relative to fcc Sr (ferromagnetic in r²SCAN, unlike the real metal; the moments lower that metal by about 8 meV per Sr atom), fcc Ir, grey Sn and rhombohedral Bi.", "Our list of phases has no other structure of this formula, so none was compared.", "r²SCAN puts grey tin, the reference for Sn, about 0.1 eV per atom too far below white tin, the metal (against the real difference in Mehl et al., arXiv:2010.07168). So a metal's formation energy can be about 0.1 eV too high for each Sn atom, as our fit to measured intermetallics also finds, with a wide scatter. That changes its energy above the hull only where elemental Sn is a competing phase."], "values": {"formation_energy_eV_per_atom": -0.437, "energy_above_hull_meV_per_atom": 95, "cohesive_energy_eV_per_atom": 4.85, "band_gap_eV": 0.0, "states_at_fermi_level_per_eV_per_atom": 0.49, "unenhanced_sommerfeld_coefficient_mJ_per_K2_per_mol_of_atoms": 1.16, "density_g_per_cm3": 11.03, "volume_Å3_per_atom": 22.73, "magnetic_order": "none", "formation_energy_with_spin_orbit_eV_per_atom": -0.402, "band_gap_with_spin_orbit_eV": 0.0, "states_at_fermi_level_with_spin_orbit_per_eV_per_atom": 0.48, "dimensions_of_bonding": 3, "is_polar": false, "nearest_neighbours_Å": {"Ir–Sn": 2.63, "Ir–Bi": 2.7, "Sr–Sn": 3.47}, "neighbours": {"Sr": "6 Sn (4 at 3.47 and 2 at 3.62 Å), 8 Ir (4 at 3.47 and 4 at 3.52 Å) and 2 Bi at 3.62 Å [1 more Sn at 3.97 Å]", "Ir1 and Ir2": "4 Sn at 2.67 Å, 4 Ir at 3.24 Å and 4 Sr at 3.47 Å", "Ir3": "3 Sn (1 at 2.63 and 2 at 2.70 Å), 2 Bi at 2.70 Å and 4 Sr at 3.52 Å", "Sn1": "4 Ir at 2.70 Å, 4 Bi at 3.24 Å and 4 Sr at 3.62 Å [distorted cuboctahedron]", "Sn2": "5 Ir (1 at 2.63 and 4 at 2.67 Å) and 4 Sr at 3.47 Å [1 more Sr at 3.97 Å]", "Bi": "4 Ir at 2.70 Å, 4 Sn at 3.24 Å and 4 Sr at 3.62 Å [distorted cuboctahedron]"}, "lowest_mixture_of_other_formulas": [{"formula": "SrIr4Sn6", "space_group": "I-42m", "share_of_atoms": 0.458, "formation_energy_eV_per_atom": -0.45, "structure_is_from": "OQMD"}, {"formula": "Sr4Bi3", "space_group": "Pbam", "share_of_atoms": 0.233, "formation_energy_eV_per_atom": -1.114, "structure_is_by_analogy": true}, {"formula": "Ir", "share_of_atoms": 0.183}, {"formula": "SrIr2Sn2", "space_group": "P4/nmm", "share_of_atoms": 0.125, "formation_energy_eV_per_atom": -0.524, "structure_is_from": "OQMD"}], "energy_above_that_mixture_meV_per_atom": 95}, "structure": {"cell": {"a": 4.581, "c": 10.829}, "sites": [["Sr", "2g", 0, 0.5, 0.2408], ["Ir", "1a", 0, 0, 0], ["Ir", "1b", 0.5, 0.5, 0], ["Ir", "2g", 0, 0.5, 0.6315], ["Sn", "1c", 0.5, 0.5, 0.5], ["Sn", "2g", 0, 0.5, 0.8741], ["Bi", "1d", 0, 0, 0.5]], "relaxed_in": "r²SCAN", "before_relaxation": {"source": "a calculated one from the Alexandria database", "space_group": "P-4m2", "cell": {"a": 4.606, "c": 10.958}, "sites": [["Sr", "2g", 0, 0.5, 0.2413], ["Ir", "1a", 0, 0, 0], ["Ir", "1b", 0.5, 0.5, 0], ["Ir", "2g", 0, 0.5, 0.6327], ["Sn", "1c", 0.5, 0.5, 0.5], ["Sn", "2g", 0, 0.5, 0.8739], ["Bi", "1d", 0, 0, 0.5]]}}, "notes_on_the_results": {"notes": ["The Sr₄Bi₃ in the mixture lies 25 meV per atom below a measured form, which is in space group I-43d (COD 4344124).", "No lower state came from starting with parallel or opposed spins."]}, "run_times": {"relaxation_and_ground_state": ["The learned potential PET-MAD, first guess at the structure, which DFT may not use (10 atoms): 11 s on 4 vCPUs (Intel Xeon).", "r²SCAN single point, 9 runs: from 22 s (10 atoms, 144 k-points, light settings) to 2.2 min (20 atoms, 72 k-points, spin-polarised, light settings) on 4 vCPUs (Intel Xeon), summing to 10 min.", "r²SCAN single point, 2 runs (20 atoms, 72 k-points, spin-polarised, light settings): 23 s each on 16 vCPUs (AMD EPYC).", "r²SCAN relaxation (10 atoms, 192 k-points, 6 steps): 13 s on 16 vCPUs (AMD EPYC).", "r²SCAN single point with band energies (10 atoms, 196 k-points, bands at 121 k-points): 16 s on 16 vCPUs (AMD EPYC).", "r²SCAN single point with density of states (10 atoms, 147 k-points, 1,176-point k-mesh for the density of states): 18 s on 16 vCPUs (AMD EPYC).", "r²SCAN+SOC single point with density of states (10 atoms, 147 k-points, 1,176-point k-mesh for the density of states): 46 s on 16 vCPUs (AMD EPYC).", "Together these used 78 vCPU-minutes."]}}